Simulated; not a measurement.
{"formula": "Cs2Cd3ZnF12", "space_group": "R-3m", "property": "relaxed structure and formation energy", "method": {"name": "r²SCAN", "program": "dft", "known_error": "On oxides and halides in our tests, it missed measured formation enthalpies by 0.07 eV per atom and volumes by 1% on average. Its competing phases and elements may have used any of our builds. Put on one zero, their energies agreed within 0.13 meV per atom in nine of ten, but about one magnetic run in fifty ended in another state."}, "notes": ["A learned potential took the relaxation's first steps, and DFT finished it. No distortion of lower symmetry was looked for, except any that an order of spins or orbitals brings, so the crystal may be unstable against one.", "The hull is built from a list of measured and predicted phases of these elements, in the same method. Most of those were relaxed by a learned potential and then loosely by DFT, which in a few left the potential's cell as it was.", "The states at the Fermi level are averaged over about 0.1 eV.", "A label such as F1 counts that element's sites, in the structure's order.", "The formation energy is relative to bcc Cs, hcp Cd, hcp Zn and F₂ molecules.", "Our list of phases has no other structure of this formula, so none was compared.", "Without a U, r²SCAN can turn an insulating oxide or halide with moments into a metal.", "r²SCAN can give a metal moments that are too large, or that the real one lacks, and can choose the wrong order."], "caution": "Some of these results are doubtful; see the notes after them.", "values": {"formation_energy_eV_per_atom": -2.349, "energy_above_hull_meV_per_atom": 40, "cohesive_energy_eV_per_atom": 3.27, "band_gap_eV": 0.0, "states_at_fermi_level_per_eV_per_atom": 0.24, "unenhanced_sommerfeld_coefficient_mJ_per_K2_per_mol_of_atoms": 0.56, "density_g_per_cm3": 4.55, "volume_Å3_per_atom": 18.18, "magnetic_order": "ferromagnetic", "kind_of_order_is_decided_in_this_method": true, "net_moment_μB_per_formula_unit": 2.0, "dimensions_of_bonding": 3, "is_polar": false, "nearest_neighbours_Å": {"Zn–F": 1.93, "Cd–F": 2.16, "Cs–F": 3.29}, "neighbours": {"Cs": "9 F (3 at 3.29, 3 at 3.31 and 3 at 3.46 Å) [6 more F at 3.97 Å]", "Cd": "6 F at 2.16 Å [CdF₆ octahedron, angles 83 to 97°]", "Zn": "6 F at 1.93 Å [ZnF₆ octahedron]", "F1": "1 Zn at 1.93 Å, 1 Cd at 2.16 Å (Zn–F–Cd 141°) and 1 Cs at 3.29 Å", "F2": "2 Cd at 2.16 Å (127° apart) and 2 Cs at 3.31 and 3.46 Å"}, "shortest_distances_of_other_pairs_Å": {"Cd–Zn": 3.85, "Cd–Cd": 3.88}, "lowest_mixture_of_other_formulas": [{"formula": "CdF2", "space_group": "Fm-3m", "share_of_atoms": 0.375, "formation_energy_eV_per_atom": -2.495, "structure_is_from": "the Materials Project"}, {"formula": "CsZn2F6", "space_group": "Fd-3m", "share_of_atoms": 0.25, "formation_energy_eV_per_atom": -2.483, "structure_is_by_analogy": true}, {"formula": "CsCdF3", "space_group": "Pm-3m", "share_of_atoms": 0.208, "formation_energy_eV_per_atom": -2.729, "structure_is_from": "the Materials Project"}, {"formula": "CsF3", "space_group": "R-3m", "share_of_atoms": 0.167, "formation_energy_eV_per_atom": -1.58, "structure_is_from": "our own calculations"}], "energy_above_that_mixture_meV_per_atom": 40}, "structure": {"cell": {"a": 7.761, "c": 18.816}, "sites": [["Cs", "6c", 0, 0, 0.3614], ["Cd", "9d", 0.5, 0, 0.5], ["Zn", "3a", 0, 0, 0], ["F", "18h", 0.1193, 0.8807, 0.9432], ["F", "18h", 0.1327, 0.8673, 0.2035]], "relaxed_in": "r²SCAN", "before_relaxation": {"source": "a calculated one from the Alexandria database", "space_group": "R-3m", "cell": {"a": 7.921, "c": 19.071}, "sites": [["Cs", "6c", 0, 0, 0.3648], ["Cd", "9d", 0.5, 0, 0.5], ["Zn", "3a", 0, 0, 0], ["F", "18h", 0.1205, 0.8795, 0.9432], ["F", "18h", 0.1335, 0.8665, 0.2026]]}}, "notes_on_the_results": {"notes": ["Through its 6 F, Cd shares corners with 4 Cd (Cd–F–Cd 127°) and 2 Zn. Through its 6 F, Zn shares corners with 6 Cd. That count leaves out Cs.", "The Zn ions lie on a symmetry axis and, by a rough count from the net moment, may have their d level partly filled. Uniform strains that split it led to no clearly lower state, but no run started from a Jahn–Teller distortion that alternates from ion to ion. So r²SCAN could have missed a gap that needs such a distortion, or an order of the orbitals or charges.", "Its Fermi level lies about 0.5 eV below a gap of about 4.5 eV, with 2 holes between them for every 18 atoms."]}, "run_times": {"relaxation_and_ground_state": ["The learned potential PET-MAD, first guess at the structure, which DFT may not use (18 atoms): 11 s on 4 vCPUs (AMD EPYC).", "r²SCAN single point, 4 runs (18 atoms): from 8 s (108 k-points, light settings) to 10 s (98 k-points, spin-polarised, light settings) on 4 vCPUs (AMD EPYC), summing to 37 s.", "r²SCAN single point, 12 runs (spin-polarised): from 5 s (18 atoms, 108 k-points, light settings) to 78 s (72 atoms, 64 k-points, light settings) on 16 vCPUs, summing to 4.3 min.", "r²SCAN relaxation, 5 runs (spin-polarised): from 19 s (18 atoms, 5×5×5 k-mesh, 5 steps) to 4.4 min (72 atoms, 128 k-points, 2 steps) on 16 vCPUs, summing to 12 min.", "r²SCAN single point with band energies, 2 runs (18 atoms, 8×8×8 k-mesh, spin-polarised): 22 s (bands at 101 k-points) and 37 s (bands at 3 k-points) on 16 vCPUs.", "Together these used 4.6 vCPU-hours."]}}